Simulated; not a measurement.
{"formula": "Ta5W4Pt", "space_group": "P4/mmm", "property": "relaxed structure and formation energy", "method": {"name": "r²SCAN", "program": "dft", "known_error": "On alloys and other crystals with few anions or none in our tests, it missed measured formation enthalpies by 0.05 eV per atom and volumes by 1.5% on average. Its competing phases and elements may have used any of our builds. Put on one zero, their energies agreed within 0.13 meV per atom in nine of ten, but about one magnetic run in fifty ended in another state."}, "notes": ["A learned potential took the relaxation's first steps, and DFT finished it. No distortion of lower symmetry was looked for, except any that an order of spins or orbitals brings, so the crystal may be unstable against one.", "The values with spin–orbit coupling rest on a further run, with no atom moved. All the others leave it out.", "The hull is built from a list of measured and predicted phases of these elements, in the same method. Most of those were relaxed by a learned potential and then loosely by DFT, which in a few left the potential's cell as it was.", "In our tests the cohesive energies of 22 transition metals missed by 0.4 eV per atom on average, and a compound carries its elements' errors in proportion.", "The states at the Fermi level are averaged over about 0.1 eV.", "A label such as Ta1 counts that element's sites, in the structure's order.", "The formation energy is relative to bcc Ta, bcc W and fcc Pt.", "Our list of phases has no other structure of this formula, so none was compared."], "values": {"formation_energy_eV_per_atom": -0.196, "energy_above_hull_meV_per_atom": 59, "cohesive_energy_eV_per_atom": 7.93, "band_gap_eV": 0.0, "states_at_fermi_level_per_eV_per_atom": 0.57, "unenhanced_sommerfeld_coefficient_mJ_per_K2_per_mol_of_atoms": 1.35, "density_g_per_cm3": 18.11, "volume_Å3_per_atom": 16.82, "magnetic_order": "none", "formation_energy_with_spin_orbit_eV_per_atom": -0.196, "band_gap_with_spin_orbit_eV": 0.0, "states_at_fermi_level_with_spin_orbit_per_eV_per_atom": 0.56, "dimensions_of_bonding": 3, "is_polar": false, "nearest_neighbours_Å": {"Ta–W": 2.75, "Ta–Pt": 2.82}, "neighbours": {"Ta1": "8 W at 2.80 Å and 6 Ta (2 at 3.21 and 4 at 3.25 Å)", "Ta2": "8 W at 2.81 Å and 6 Ta (1 at 3.13, 1 at 3.21 and 4 at 3.25 Å)", "Ta3": "4 W at 2.75 Å, 4 Pt at 2.82 Å and 6 Ta (1 at 3.13, 4 at 3.25 and 1 at 3.26 Å)", "W1": "8 Ta (4 at 2.80 and 4 at 2.81 Å) and 6 W (1 at 3.20, 1 at 3.23 and 4 at 3.25 Å)", "W2": "8 Ta (4 at 2.75 and 4 at 2.81 Å), 1 Pt at 3.13 Å and 5 W (1 at 3.23 and 4 at 3.25 Å)", "Pt": "8 Ta at 2.82 Å, 2 W at 3.13 Å and 4 Pt at 3.25 Å"}, "lowest_mixture_of_other_formulas": [{"formula": "TaW2", "space_group": "I4/mmm", "share_of_atoms": 0.6, "formation_energy_eV_per_atom": -0.119, "structure_is_from": "OQMD"}, {"formula": "Ta3Pt", "space_group": "Pm-3n", "share_of_atoms": 0.4, "formation_energy_eV_per_atom": -0.46, "structure_is_by_analogy": true}], "energy_above_that_mixture_meV_per_atom": 59}, "structure": {"cell": {"a": 3.249, "c": 15.94}, "sites": [["Ta", "1a", 0, 0, 0], ["Ta", "2g", 0, 0, 0.2016], ["Ta", "2g", 0, 0, 0.3979], ["W", "2h", 0.5, 0.5, 0.1004], ["W", "2h", 0.5, 0.5, 0.3034], ["Pt", "1d", 0.5, 0.5, 0.5]], "relaxed_in": "r²SCAN", "before_relaxation": {"source": "a calculated one from the Alexandria database", "space_group": "P4/mmm", "cell": {"a": 3.264, "c": 16.016}, "sites": [["Ta", "1a", 0, 0, 0], ["Ta", "2g", 0, 0, 0.2016], ["Ta", "2g", 0, 0, 0.3979], ["W", "2h", 0.5, 0.5, 0.1003], ["W", "2h", 0.5, 0.5, 0.303], ["Pt", "1d", 0.5, 0.5, 0.5]]}}, "notes_on_the_results": {"notes": ["No lower state came from starting with parallel or opposed spins."]}, "run_times": {"relaxation_and_ground_state": ["The learned potential PET-MAD, first guess at the structure, which DFT may not use (10 atoms): 13 s on 4 vCPUs (Intel Xeon).", "r²SCAN single point, 7 runs (10 atoms): from 9 s (50 k-points, spin-polarised) to 22 s (256 k-points, spin-polarised, light settings) on 4 vCPUs (AMD EPYC), summing to 1.8 min.", "r²SCAN single point, 4 runs (20 atoms, 128 k-points, spin-polarised, light settings): 13 to 17 s each on 16 vCPUs (AMD EPYC), summing to 59 s.", "r²SCAN relaxation (10 atoms, 256 k-points, 4 steps): 10 s on 16 vCPUs (AMD EPYC).", "r²SCAN single point with band energies (10 atoms, 288 k-points, bands at 141 k-points): 10 s on 16 vCPUs (AMD EPYC).", "r²SCAN single point with density of states (10 atoms, 162 k-points, 1,296-point k-mesh for the density of states): 17 s on 4 vCPUs (AMD EPYC).", "r²SCAN+SOC single point with density of states (10 atoms, 162 k-points, 1,296-point k-mesh for the density of states): 33 s on 16 vCPUs (AMD EPYC).", "Together these used 39 vCPU-minutes."]}}